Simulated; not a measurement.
{"formula": "Hf2Pt3Zn", "space_group": "P4mm", "property": "relaxed structure and formation energy", "method": {"name": "r²SCAN", "program": "our DFT code", "known_error": "On alloys and other crystals with few anions or none in our tests, it missed measured formation enthalpies by 0.05 eV per atom and volumes by 1.5% on average. Its competing phases and elements may have used any of our builds. Put on one zero, their energies agreed within 0.13 meV per atom in nine of ten, but about one magnetic run in fifty ended in another state."}, "notes": ["A learned potential took the relaxation's first steps, and DFT finished it. No distortion of lower symmetry was looked for, except any that an order of spins or orbitals brings, so the crystal may be unstable against one.", "The values with spin–orbit coupling rest on a further run, with no atom moved. All the others leave it out. In our tests on six compounds, our DFT code and VASP differed by 0.01 eV per atom on average in the coupling's effect on the formation energy.", "The hull is built from a list of measured and predicted phases of these elements, in the same method. Most of those were relaxed by a learned potential and then loosely by DFT, which in a few left the potential's cell as it was.", "In our tests the cohesive energies of 22 transition metals missed by 0.4 eV per atom on average, and a compound carries its elements' errors in proportion.", "The states at the Fermi level are averaged over about 0.1 eV.", "A label such as Hf1 counts that element's sites, in the structure's order.", "The formation energy is relative to hcp Hf, fcc Pt and hcp Zn.", "Our list of phases has no other structure of this formula, so none was compared."], "structure": {"cell": {"a": 3.471, "c": 8.49}, "sites": [["Hf", "1a", 0, 0, 0], ["Hf", "1b", 0.5, 0.5, 0.481], ["Pt", "1a", 0, 0, 0.3328], ["Pt", "1a", 0, 0, 0.6718], ["Pt", "1b", 0.5, 0.5, 0.1337], ["Zn", "1b", 0.5, 0.5, 0.8114]], "relaxed_in": "r²SCAN", "before_relaxation": {"source": "a calculated one from the Open Quantum Materials Database", "space_group": "P4mm", "cell": {"a": 3.486, "c": 8.539}, "sites": [["Hf", "1a", 0, 0, 0], ["Hf", "1b", 0.5, 0.5, 0.4809], ["Pt", "1a", 0, 0, 0.3324], ["Pt", "1a", 0, 0, 0.6701], ["Pt", "1b", 0.5, 0.5, 0.1342], ["Zn", "1b", 0.5, 0.5, 0.8126]]}}, "values": {"formation_energy_eV_per_atom": -1.046, "energy_above_hull_meV_per_atom": 21, "cohesive_energy_eV_per_atom": 6.25, "band_gap_eV": 0.0, "states_at_fermi_level_per_eV_per_atom": 0.3, "unenhanced_sommerfeld_coefficient_mJ_per_K2_per_mol_of_atoms": 0.7, "density_g_per_cm3": 16.36, "volume_Å3_per_atom": 17.05, "magnetic_order": "none", "formation_energy_with_spin_orbit_eV_per_atom": -1.026, "band_gap_with_spin_orbit_eV": 0.0, "states_at_fermi_level_with_spin_orbit_per_eV_per_atom": 0.3, "dimensions_of_bonding": 3, "is_polar": true, "nearest_neighbours_Å": {"Hf–Pt": 2.7, "Pt–Zn": 2.73}, "neighbours": {"Hf1": "6 Pt (4 at 2.70, 1 at 2.79 and 1 at 2.83 Å), 4 Zn at 2.93 Å and 4 Hf at 3.47 Å", "Hf2": "9 Pt (4 at 2.76, 4 at 2.94 and 1 at 2.95 Å), 1 Zn at 2.81 Å and 4 Hf at 3.47 Å", "Pt1": "5 Hf (4 at 2.76 and 1 at 2.83 Å) and 5 Pt (1 at 2.88 and 4 at 2.98 Å)", "Pt2": "4 Zn at 2.73 Å, 5 Hf (1 at 2.79 and 4 at 2.94 Å) and 1 Pt at 2.88 Å", "Pt3": "5 Hf (4 at 2.70 and 1 at 2.95 Å), 1 Zn at 2.74 Å and 4 Pt at 2.98 Å", "Zn": "5 Pt (4 at 2.73 and 1 at 2.74 Å) and 5 Hf (1 at 2.81 and 4 at 2.93 Å)"}, "shortest_distances_of_other_pairs_Å": {"Zn–Zn": 3.47}, "lowest_mixture_of_other_formulas": [{"formula": "HfPt2Zn", "space_group": "Pmmn", "share_of_atoms": 0.667, "formation_energy_eV_per_atom": -0.991, "structure_is_from": "OQMD"}, {"formula": "HfPt", "space_group": "Cmcm", "share_of_atoms": 0.333, "formation_energy_eV_per_atom": -1.221, "structure_is_from": "the Materials Project"}], "energy_above_that_mixture_meV_per_atom": 21}, "notes_on_the_results": {"notes": ["The relaxed crystal is itself among the listed phases, one from OQMD.", "No lower state came from starting with parallel spins."]}, "run_times": {"relaxation_and_ground_state": ["The learned potential PET-MAD, first guess at the structure, which DFT may not use (6 atoms): 16 s on 4 vCPUs (AMD EPYC).", "Our DFT code, r²SCAN single point, 5 runs (6 atoms): from 6 s (294 k-points, light settings) to 56 s (784 k-points) on 4 vCPUs, summing to 97 s.", "Our DFT code, r²SCAN relaxation (6 atoms, 384 k-points, 5 steps): 36 s on 4 vCPUs (Intel Xeon Platinum 8259CL).", "Our DFT code, r²SCAN single point with band energies (6 atoms, 432 k-points, bands at 205 k-points): 19 s on 4 vCPUs (Intel Xeon 6975P-C).", "Our DFT code, r²SCAN single point with density of states (6 atoms, 216 k-points, 1,728-point k-mesh for the density of states): 22 s on 4 vCPUs (AMD EPYC).", "Our DFT code, r²SCAN+SOC single point with density of states (6 atoms, 216 k-points, 1,728-point k-mesh for the density of states): 27 s on 16 vCPUs (AMD EPYC).", "Together these used 20 vCPU-minutes."]}}